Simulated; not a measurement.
{"formula": "NpTeO6", "space_group": "R-3", "property": "refractive index and optical absorption", "method": {"name": "r²SCAN by independent particles, moved to HSE06's gap, without excitons, local fields, phonons or spin–orbit coupling", "program": "dft", "known_error": "We have no test on magnets, and in our tests on 54 other crystals with direct gaps over 1.2 eV, it missed the refractive index measured below the gap by 3% on average."}, "notes": ["Spin–orbit coupling, which is left out, splits a partly filled f shell, and may change the gap and this spectrum markedly.", "The onsets share the error of HSE06's gap. We have no test on such magnets, and in our tests on four magnetic dioxides of actinides HSE06 missed the measured gap by 0.3 eV on average.", "The remaining notes are on the crystal's structure and ground state.", "A partly filled 5f shell has several states in r²SCAN, and a calculation can end in one that is up to 0.1 eV per atom above the lowest, with another gap and another ranking of the magnetic orders.", "The ground state's moments on neptunium are the spins alone, without the orbital moments that spin–orbit coupling brings. The real moments on neptunium, and their order, may be quite different, or they may vanish.", "r²SCAN puts the filled 5f levels of neptunium too high and the empty ones too low, so the real gap may be much wider than r²SCAN's, as it was by 1.5 to 2 eV in our tests of three dioxides.", "With spin–orbit coupling a gap in r²SCAN is usually too narrow, so it needn't be nearer the real one than the gap without.", "r²SCAN can choose the wrong magnetic order, or give one to a crystal that really has none."], "values": {"refractive_index_at_long_wavelengths": 2.18, "electronic_permittivity": 4.75, "refractive_index_at_589_nm": 2.28, "refractive_index_at_589_nm_by_polarisation": {"across c": 2.27, "along c": 2.28}, "birefringence_at_long_wavelengths": 0.008, "birefringence_at_589_nm": 0.006, "abbe_number": 16, "onset_of_direct_absorption_at_1_per_μm_eV": 3.5, "onset_above_band_gap_eV": 0.78, "onset_of_direct_absorption_at_10_per_μm_eV": 3.96, "direct_absorption_at_589_nm_per_μm": 0, "efficiency_of_an_ideal_solar_cell_0.5_μm_thick_by_direct_absorption_percent": 1.1}, "structure": {"cell": {"a": 5.31, "c": 13.77}, "sites": [["Np", "3a", 0, 0, 0], ["Te", "3b", 0, 0, 0.5], ["O", "18f", 0.0127, 0.4071, 0.247]], "relaxed_in": "r²SCAN", "starting_structure": "a guess, made by putting other elements into another crystal's structure, and relaxing or resizing it with learned potentials"}, "ground_state": {"method": "r²SCAN", "program": "dft", "energy_above_hull_meV_per_atom": 9, "magnetic_order": "antiferromagnetic"}, "notes_on_the_results": {"notes": ["Every transition is moved up by 1.44 eV, which makes the least direct gap 2.92 eV, as in HSE06. The band gap in HSE06 is 2.72 eV, and without phonons nothing is absorbed between the two.", "The transition across r²SCAN's least direct gap is forbidden or nearly so: its Kane energy 2|p|²/m is under 0.01 eV. The first transition at that point whose mean Kane energy is 1 eV or more lies 2.26 eV higher.", "Direct absorption that is under 1 per μm, but can still matter in a thick piece, begins at the least direct gap of 2.92 eV.", "The polarisations' onsets lie close together: their spread, from where one reaches 1 per μm to where all do, is 0.05 eV.", "Up to 10 eV, the mean ε₂, smoothed by 0.1 eV, has peaks of 4.8 at 4.3 eV and 5.1 at 7.0 eV.", "Sunlight (AM1.5G) offers 3.8 mA/cm² above the band gap of 2.72 eV, of which a film 500 nm thick on a mirror, with no reflection at its front, absorbs 0.5 by direct transitions. With only the radiative loss of a perfect absorber with that gap, a film's efficiency would be 1.1%.", "In a magnet one shift for all transitions is crude, and those within an ion's own shell, which colour many such crystals, are missing. With Np, spin–orbit coupling could lower the edge by anything from almost nothing to about 1.2 eV, and no value from this spectrum is corrected for that. If p, d or f levels of Np and Te form a band edge, spin–orbit coupling mixes them, which can brighten a weak or forbidden transition, though not one that parity forbids. r²SCAN misplaces the f levels of Np, so the transitions from or to them are unreliable."]}, "run_times": {"this_property": ["HSE06 single point, 2 runs (16 atoms, 32 k-points, spin-polarised): 59 s to 2.0 min each on 16 vCPUs.", "PBEsol+U single point, 2 runs (16 atoms, 16 k-points, spin-polarised): 7 to 9 s each on 4 vCPUs (Intel Xeon).", "PBEsol+U search for the lowest filling of the orbitals (16 atoms, 16 k-points, spin-polarised, light settings): 5 s on 4 vCPUs (Intel Xeon).", "r²SCAN single point with independent-particle optics, 2 runs (16 atoms, 196 k-points, spin-polarised): 14 s (1 k-point for the optics, 45 empty bands) and 9.4 min (73 empty bands, k·p interpolation between the k-points) on 16 vCPUs.", "Together these used 3.4 vCPU-hours."]}}